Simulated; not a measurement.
{"formula": "ScMnB4", "space_group": "Pbam", "property": "orbital make-up of the electronic states", "method": {"name": "r²SCAN, with Löwdin's projections of the states", "program": "our DFT code", "known_error": "In our tests on 61 crystals, our DFT code and VASP agreed within 0.05 eV on a centre and 1 point on a share nine times in ten, but another choice of orbitals often changes a share by 10 to 60% of itself, and typically moves a centre by 0.1 eV, or by 0.3 for an early metal's d and 0.7 for a metal's p."}, "notes": ["Our DFT code projects the states on free atoms' orbitals, made orthogonal by Löwdin's method, and our own script averages over energy, so counts and shares are approximate.", "A shell's centre is the mean energy of the middle 80% of its filled states, over all its element's atoms, and its marks are the means around their 10% and 90% points. Its count includes its share of the bonds, so a formally empty shell has one too.", "Energies are from the Fermi level, and states are counted down to −12 eV, or −17 for Sc 3d and B 2p. A shell may have gaps between its marks, so its centre is a mean and needn't be a level. Weight in a distant band can pull a mark far out, and the centre too.", "Densities of states are of both spins, and are converged to about 5%, except beside narrow peaks and in dips. Those at the Fermi level are averaged over about 0.1 eV, so beside a steep edge they take in its tail.", "The rest of the states lies in shells that aren't named, such as most elements' outer s, or in no orbital, as between the atoms. Most metals' empty p shells aren't projected on, so their neighbours' counts and shares take in part of that weight.", "The d shell of Sc is wide enough to take in part of the neighbours' states, so its weight in the filled states and at the Fermi level can be too high.", "The remaining notes are on the crystal's structure and ground state.", "r²SCAN can give a metal moments that are too large, or that the real one lacks, and can choose the wrong order."], "structure": {"cell": {"a": 5.809, "b": 11.235, "c": 3.231}, "sites": [["Sc", "4g", 0.129, 0.1491, 0], ["Mn", "4g", 0.1328, 0.4123, 0], ["B", "4h", 0.0229, 0.694, 0.5], ["B", "4h", 0.1154, 0.5482, 0.5], ["B", "4h", 0.1336, 0.9684, 0.5], ["B", "4h", 0.2103, 0.8137, 0.5]], "relaxed_in": "r²SCAN", "starting_structure": "a calculated one from the Open Quantum Materials Database"}, "values": {"filled_shells": {"Sc 3d": {"electrons_per_atom": 1.8, "centre_eV": -3.58, "lower_mark_eV": -8.9, "upper_mark_eV": -0.8}, "Mn 3d": {"electrons_per_atom": 5.7, "centre_eV": -2.87, "lower_mark_eV": -6.1, "upper_mark_eV": -0.8}, "B 2p": {"electrons_per_atom": 2.6, "centre_eV": -5.03, "lower_mark_eV": -10.0, "upper_mark_eV": -2.1}}, "states_at_the_fermi_level_per_eV_per_atom": 0.25, "mean_states_per_eV_per_atom_in_ranges_from_the_fermi_level": {"−1.5 to 0 eV": 0.25, "−0.3 to 0 eV": 0.26, "0 to 0.3 eV": 0.25, "0 to 1.5 eV": 0.36}, "shares_at_the_fermi_level_percent": {"Mn 3d": 49, "B 2p": 26, "Sc 3d": 21, "the rest": 4}, "states_at_the_fermi_level_per_eV_per_atom_of_its_element": {"Sc 3d": 0.31, "Mn 3d": 0.75, "B 2p": 0.099}}, "ground_state": {"method": "r²SCAN", "program": "our DFT code", "energy_above_hull_meV_per_atom": 0, "magnetic_order": "antiferromagnetic"}, "notes_on_the_results": {"notes": ["Within 1.5 eV of the Fermi level the density of states, per eV and atom and averaged over about 0.1 eV, is highest (0.48) at +1.15 eV. Within 1.5 eV of the Fermi level it is lowest (0.14) at −0.45 eV."]}, "run_times": {"this_property": ["Our DFT code, r²SCAN single point with density of states (24 atoms, 264 k-points, 1,440-point k-mesh for the density of states, spin-polarised): 2.4 min on 16 vCPUs (AMD EPYC)."]}}